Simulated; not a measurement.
{"formula": "KAmPO4", "space_group": "Pnma", "property": "altermagnetism and spin splitting", "method": {"name": "r²SCAN", "program": "dft", "known_error": "Its classing of a given order agreed with a second analysis for all 137 antiferromagnets in our tests, so it is as sure as the calculated order and structure."}, "notes": ["The values leave out spin–orbit coupling.", "The remaining notes are on the crystal's structure and ground state.", "Nearly all the compounds of Am from which the hull is built are copies of like elements' compounds, so a missing competing phase is likelier than usual.", "A partly filled 5f shell has several states in r²SCAN, and a calculation can end in one that is up to 0.1 eV per atom above the lowest, with another gap and another ranking of the magnetic orders. In our tests against measurement, r²SCAN bound trivalent americium too weakly, by about 0.8 eV for each Am atom, and tetravalent by 0.4. So it can make americium divalent where it really isn't.", "The moments on americium are the spins alone, without the orbital moment. In trivalent americium, the usual kind, the orbital moment cancels the spin, so americium may really have no moment.", "r²SCAN puts the filled 5f levels of americium too high and the empty ones too low, so the real gap may be much wider than r²SCAN's, as it was by 1.5 to 2 eV in our tests of three dioxides.", "With spin–orbit coupling a gap in r²SCAN is usually too narrow, so it needn't be nearer the real one than the gap without.", "r²SCAN can choose the wrong magnetic order, or give one to a crystal that really has none."], "structure": {"cell": {"a": 7.38, "b": 5.551, "c": 9.733}, "sites": [["K", "4c", 0.1568, 0.25, 0.0834], ["Am", "4c", -0.0015, 0.25, 0.6931], ["P", "4c", 0.2282, 0.25, 0.415], ["O", "4c", 0.0191, 0.25, 0.4221], ["O", "4c", 0.3064, 0.25, 0.5629], ["O", "8d", 0.2077, 0.5218, 0.8383]], "relaxed_in": "r²SCAN", "starting_structure": "a guess, made by putting other elements into another crystal's structure, with its cell estimated from like compounds, by learned potentials and a fit to DFT's volumes"}, "values": {"is_altermagnet": false, "largest_spin_moment_within_a_sphere_μB": 6.36, "best_other_order_less_best_altermagnet_meV_per_magnetic_atom": -0.5}, "ground_state": {"method": "r²SCAN", "program": "dft", "energy_above_hull_meV_per_atom": 31, "magnetic_order": "antiferromagnetic"}, "notes_on_the_results": {"notes": ["In the calculated order, spins are opposed in all of the Am–Am pairs at 3.85 Å and in all at 4.67 Å. The real crystal's pattern can be another.", "It isn't an altermagnet, since an inversion takes one spin's atoms to the other's, which makes the two spins' bands the same at every k-point. Of the orders that were searched, the best altermagnet lies 0.5 meV per Am higher. That compares the best order of each sort on the structure and k-points of the search's rougher runs, and so leaves out what each gains by relaxing."]}}